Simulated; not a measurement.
{"formula": "TlCuMnSe2", "space_group": "I-4m2", "property": "orbital make-up of the electronic states", "method": {"name": "r²SCAN, with Löwdin's projections of the states", "program": "our DFT code", "known_error": "In our tests on 61 crystals, our DFT code and VASP agreed within 0.05 eV on a centre and 1 point on a share nine times in ten, but another choice of orbitals often changes a share by 10 to 60% of itself, and typically moves a centre by 0.1 eV, or by 0.3 for an early metal's d and 0.7 for a metal's p."}, "notes": ["Our DFT code projects the states on free atoms' orbitals, made orthogonal by Löwdin's method, and our own script averages over energy, so counts and shares are approximate.", "A shell's centre is the mean energy of the middle 80% of its filled states, over all its element's atoms, and its marks are the means around their 10% and 90% points. Its count includes its share of the bonds, so a formally empty shell has one too.", "Energies are from the valence-band top, and states are counted down to −12 eV, or −17 for Tl 6s, Tl 6p and Se 4p. A shell may have gaps between its marks, so its centre is a mean and needn't be a level. Weight in a distant band can pull a mark far out, and the centre too.", "The shares of the highest filled and the lowest empty state are means over any states that are degenerate with them. Those within 0.3 eV can differ, since a flatter band nearby can outweigh that state.", "The rest of the states lies in shells that aren't named, such as most elements' outer s, or in no orbital, as between the atoms. Most metals' empty p shells aren't projected on, so their neighbours' counts and shares take in part of that weight.", "These states are calculated without spin–orbit coupling, which would split Se 4p and Tl 6p.", "The remaining notes are on the crystal's structure and ground state.", "With spin–orbit coupling a gap in r²SCAN is usually too narrow, so it needn't be nearer the real one than the gap without.", "r²SCAN can choose the wrong magnetic order, or give one to a crystal that really has none."], "caution": "The crystal's structure or ground state is in some doubt; see the notes after the results.", "structure": {"cell": {"a": 4.048, "c": 13.956}, "sites": [["Tl", "2a", 0, 0, 0], ["Cu", "2c", 0, 0.5, 0.25], ["Mn", "2d", 0, 0.5, 0.75], ["Se", "4e", 0, 0, 0.357]], "relaxed_in": "r²SCAN", "starting_structure": "a calculated one from the Materials Project"}, "values": {"filled_shells": {"Tl 6s": {"electrons_per_atom": 1.9, "centre_eV": -5.18, "lower_mark_eV": -6.5, "upper_mark_eV": -2.6}, "Tl 6p": {"electrons_per_atom": 0.9, "centre_eV": null, "lower_mark_eV": null, "upper_mark_eV": -0.8}, "Cu 3d": {"electrons_per_atom": 9.8, "centre_eV": -1.94, "lower_mark_eV": -3.4, "upper_mark_eV": -0.7}, "Mn 3d": {"electrons_per_atom": 5.4, "centre_eV": -2.72, "lower_mark_eV": -4.2, "upper_mark_eV": -0.8}, "Se 4p": {"electrons_per_atom": 4.8, "centre_eV": -3.13, "lower_mark_eV": -5.3, "upper_mark_eV": -0.6}}, "shares_within_0.3_eV_of_the_valence_band_top_percent": {"Se 4p": 48, "Cu 3d": 31, "Mn 3d": 16, "Tl 6p": 2, "Tl 6s": 2, "the rest": 3}, "shares_within_0.3_eV_of_the_conduction_band_bottom_percent": {"Tl 6p": 55, "Mn 3d": 18, "Se 4p": 6, "Cu 3d": 3, "the rest": 18}, "shares_of_the_highest_filled_state_percent": {"Se 4p": 58, "Cu 3d": 31, "Mn 3d": 10, "the rest": 1}, "shares_of_the_lowest_empty_state_percent": {"Tl 6p": 57, "Mn 3d": 8, "Cu 3d": 4, "Se 4p": 3, "the rest": 28}}, "ground_state": {"method": "r²SCAN", "program": "our DFT code", "energy_above_hull_meV_per_atom": 0, "magnetic_order": "antiferromagnetic"}, "notes_on_the_results": {"notes": ["Part of Tl 6p lies far down, among the s bands, which pull its lower mark down to −13.4 eV, and can pull its centre too, which comes out at −4.88 eV, so neither is given as a value.", "The remaining notes are on the crystal's structure and ground state.", "Without a U, the gap in r²SCAN of a compound with moments on an open d shell can be several times too narrow."]}, "run_times": {"this_property": ["Our DFT code, r²SCAN single point with density of states (10 atoms, 5×5×5 k-mesh, 1,210-point k-mesh for the density of states, spin-polarised): 73 s on 16 vCPUs (AMD EPYC)."]}}